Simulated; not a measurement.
{"formula": "Ca2ZnSi3", "space_group": "Fmmm", "property": "relaxed structure and formation energy", "method": {"name": "r²SCAN", "program": "dft", "known_error": "On alloys and other crystals with few anions or none in our tests, it missed measured formation enthalpies by 0.05 eV per atom and volumes by 1.5% on average. Its competing phases and elements may have used one too. Put on one zero, their energies agreed within 0.13 meV per atom in nine of ten, but about one magnetic run in fifty ended in another state."}, "notes": ["A learned potential took the relaxation's first steps, and DFT finished it. No distortion of lower symmetry was looked for, except any that an order of spins or orbitals brings, so the crystal may be unstable against one.", "The hull is built from a list of measured and predicted phases of these elements, in the same method. Most of those were relaxed by a learned potential and then loosely by DFT, which in a few left the potential's cell as it was.", "The states at the Fermi level are averaged over about 0.1 eV.", "A label such as Ca1 counts that element's sites, in the structure's order.", "The formation energy is relative to fcc Ca, hcp Zn and diamond Si."], "values": {"formation_energy_eV_per_atom": -0.498, "energy_above_hull_meV_per_atom": 0, "cohesive_energy_eV_per_atom": 3.77, "band_gap_eV": 0.0, "states_at_fermi_level_per_eV_per_atom": 0.34, "unenhanced_sommerfeld_coefficient_mJ_per_K2_per_mol_of_atoms": 0.79, "density_g_per_cm3": 3.08, "volume_Å3_per_atom": 20.67, "magnetic_order": "none", "dimensions_of_bonding": 3, "is_polar": false, "nearest_neighbours_Å": {"Si–Si": 2.33, "Zn–Si": 2.33, "Ca–Si": 3.16, "Ca–Zn": 3.2}, "neighbours": {"Ca1": "4 Zn at 3.20 Å and 8 Si at 3.20 Å", "Ca2": "10 Si (2 at 3.16, 4 at 3.17 and 4 at 3.22 Å) and 2 Zn at 3.22 Å", "Zn": "3 Si (2 at 2.33 and 1 at 2.35 Å) and 6 Ca (4 at 3.20 and 2 at 3.22 Å)", "Si1": "2 Si at 2.34 Å, 1 Zn at 2.35 Å and 6 Ca (2 at 3.16 and 4 at 3.20 Å)", "Si2": "2 Si at 2.33 and 2.34 Å, 1 Zn at 2.33 Å and 6 Ca (2 at 3.17, 2 at 3.20 and 2 at 3.22 Å)"}, "lowest_mixture_of_other_formulas": [{"formula": "Ca3Zn2Si4", "space_group": "P-62m", "share_of_atoms": 0.75, "formation_energy_eV_per_atom": -0.519, "structure_is_from": "our own calculations"}, {"formula": "CaSi2", "space_group": "R-3m", "share_of_atoms": 0.25, "formation_energy_eV_per_atom": -0.431, "structure_is_from": "the Materials Project"}], "energy_above_that_mixture_meV_per_atom": -1}, "structure": {"cell": {"a": 8.11, "b": 8.718, "c": 14.036}, "sites": [["Ca", "8f", 0.25, 0.25, 0.25], ["Ca", "8h", 0, 0.2449, 0], ["Zn", "8i", 0, 0, 0.3336], ["Si", "8i", 0, 0, 0.1659], ["Si", "16n", 0.2491, 0, 0.4169]], "relaxed_in": "r²SCAN", "before_relaxation": {"source": "a calculated one, made by putting other elements into a structure from the Materials Project or the Crystallography Open Database and relaxing it with the learned potential PET-OMat", "space_group": "Fmmm", "cell": {"a": 8.157, "b": 8.729, "c": 14.094}, "sites": [["Ca", "8f", 0.25, 0.25, 0.25], ["Ca", "8h", 0, 0.2452, 0], ["Zn", "8i", 0, 0, 0.3333], ["Si", "8i", 0, 0, 0.1658], ["Si", "16n", 0.2498, 0, 0.4169]]}}, "notes_on_the_results": {"notes": ["Learned potentials relaxed some other structures of this formula and put them higher, and DFT didn't calculate them, so one may still be lower. The nearest is in space group Imm2, and is estimated to lie about 30 meV per atom higher.", "The relaxed crystal is itself among the listed phases, one built by analogy with a form of Ca₂BeSi₃.", "No moments survive from a start with parallel spins."]}, "run_times": {"relaxation_and_ground_state": ["r²SCAN single point, 3 runs (12 atoms): from 10 s (36 k-points, spin-polarised) to 14 s (147 k-points, light settings) on 4 vCPUs (AMD EPYC), summing to 36 s.", "r²SCAN single point (12 atoms, 360 k-points): 9 s on 16 vCPUs (AMD EPYC).", "r²SCAN relaxation (12 atoms, 189 k-points, 5 steps): 14 s on 16 vCPUs (AMD EPYC).", "r²SCAN single point with band energies (12 atoms, 192 k-points, bands at 160 k-points): 24 s on 16 vCPUs (AMD EPYC).", "Together these used 15 vCPU-minutes."]}}